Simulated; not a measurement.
{"formula": "LaPtCuIn5", "space_group": "Imm2", "property": "electric field gradients and quadrupole couplings", "method": {"name": "r²SCAN", "program": "dft", "known_error": "These runs use's own PAW data, which differ from the ground state's."}, "notes": ["The gradients are for atoms at rest. Vzz is the tensor's principal value of largest size. A coupling is the size of eQVzz/h, for the isotope's tabulated quadrupole moment Q (Stone, IAEA, INDC(NDS)-0833, 2021). A site's number counts its element's sites in the structure's order.", "Spin–orbit coupling is left out, which can move the gradients at and beside Pt and In. In our tests it moved some heavy elements' by next to nothing, and Bi's in Bi₂Se₃ by over half.", "We haven't compared a gradient at Pt with measurement, so the known error doesn't cover it."], "caution": "Some of these results are doubtful; see the notes after them.", "values": {"sites": {"La": {"Vzz_1e21_V_per_m2": 11.7, "asymmetry": 0.03, "isotope": "139La", "quadrupole_coupling_size_MHz": 58.4, "highest_NQR_line_MHz": 12.5}, "Pt": {"Vzz_1e21_V_per_m2": 2.6, "asymmetry": 0.82, "Vzz_axis": "along a"}, "Cu": {"Vzz_1e21_V_per_m2": 1.61, "asymmetry": 0.59, "isotope": "63Cu", "quadrupole_coupling_size_MHz": 8.58, "highest_NQR_line_MHz": 4.53}, "In1": {"Vzz_1e21_V_per_m2": -13.3, "asymmetry": 0.24, "isotope": "115In", "quadrupole_coupling_size_MHz": 247, "highest_NQR_line_MHz": 41.0}, "In2": {"Vzz_1e21_V_per_m2": -9.3, "asymmetry": 0.13, "isotope": "115In", "quadrupole_coupling_size_MHz": 174, "highest_NQR_line_MHz": 28.9}, "In3": {"Vzz_1e21_V_per_m2": -9.9, "asymmetry": 0.56, "isotope": "115In", "quadrupole_coupling_size_MHz": 185, "highest_NQR_line_MHz": 30.0}}}, "structure": {"cell": {"a": 4.34, "b": 7.984, "c": 10.467}, "sites": [["La", "2a", 0, 0, 0], ["Pt", "2b", 0, 0.5, 0.2613], ["Cu", "2b", 0, 0.5, 0.7505], ["In", "2b", 0, 0.5, 1.0029], ["In", "4d", 0, 0.1895, 0.3555], ["In", "4d", 0, 0.1964, 0.6601]], "relaxed_in": "r²SCAN", "starting_structure": "a calculated one from the Open Quantum Materials Database"}, "ground_state": {"method": "r²SCAN", "program": "dft", "energy_above_hull_meV_per_atom": 61, "magnetic_order": "none"}, "notes_on_the_results": {"notes": ["By Löwdin's projections in the DFT code, Pt's d orbitals hold 9.08 electrons, and dxy + dx²−y² − (dxz + dyz)/2 − dz² is −0.02, with z along the axis of Vzz. These counts move charge from anions to cations, so they compare only between sites with like neighbours, and to about 0.03 electron. A positive imbalance makes Vzz more positive, but uneven p orbitals, which aren't counted, often outweigh it.", "The gradient at Pt is what is left of large parts that cancel.", "At La, Cu, In1, In2 and In3, a coarser mesh of k-points may change the gradient by up to a quarter, or by 0.04 × 10²¹ V/m² where it is small.", "Where the asymmetry is near 1, Vzz's sign and axis say little."]}, "run_times": {"this_property": ["r²SCAN single point with electric field gradients (8 atoms, 2,304 k-points): 2.3 min on 4 vCPUs (Intel Xeon).", "r²SCAN single point with electric field gradients on a coarser k-mesh as a check (8 atoms, 1,080 k-points): 2.6 min on 4 vCPUs (Intel Xeon).", "r²SCAN single point (8 atoms, 540 k-points): 95 s on 4 vCPUs (Intel Xeon).", "Together these used 26 vCPU-minutes."]}}